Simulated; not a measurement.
{"formula": "SrCl2", "space_group": "Fm-3m", "property": "band gap under pressure", "method": {"name": "r²SCAN+rVV10, from cells of slightly less and more volume with the shape and atoms relaxed, at 0 K", "program": "dft", "known_error": "In our tests of r²SCAN on nine mostly stiff crystals without moments, the gap's dE/d ln V was on average 1.0 eV from the measured one and its dE/dP 7 meV per GPa, though a soft crystal's error per GPa can be many times that."}, "notes": ["The remaining notes are on the crystal's structure and ground state.", "A real form can lie above another if it is made at high pressure or temperature. DFT can also misrank two forms, as r²SCAN puts rutile above anatase, and hcp Co above bcc.", "The gap of a halide in r²SCAN+rVV10 is typically 25 to 35% too narrow, by our tests."], "caution": "Some of these results are doubtful; see the notes after them.", "structure": {"cell": {"a": 6.951}, "sites": [["Sr", "4a", 0, 0, 0], ["Cl", "8c", 0.25, 0.25, 0.25]], "relaxed_in": "r²SCAN+rVV10", "starting_structure": "a measured one from the Crystallography Open Database"}, "values": {"gap_slope_with_pressure_meV_per_GPa": null, "gap_slope_with_log_volume_eV": null, "least_direct_gap_slope_with_log_volume_eV": 0.58, "hydrostatic_bulk_modulus_GPa": 39.8}, "measured": ["The measured bulk modulus is 34.3 GPa, at 195 K, from the elastic constants (assessed by Kanchana et al., Journal of Physics: Condensed Matter, 2010).", "Crystals usually soften as they warm, so a modulus that is measured at room temperature tends to lie below the true one at 0 K.", "Measured: bulk modulus 36.81 GPa (fluorite, single crystal, 298 K, adiabatic, Hill average from single-crystal elastic constants, Brillouin scattering).", "Measured: bulk modulus 36.2 GPa."], "ground_state": {"method": "r²SCAN+rVV10", "program": "dft", "energy_above_hull_meV_per_atom": 9, "band_gap_eV": 5.87, "magnetic_order": "none"}, "notes_on_the_results": {"notes": ["With 2% less and more volume (steps of 0.02 in ln V), and the shape and atoms relaxed, the pressure changes by +0.83 and −0.76 GPa, which is a bulk modulus of 39.8 GPa.", "The r²SCAN+rVV10 gap changes by +5 meV when squeezed and by −75 meV when stretched. Those make no single slope, as the bottom of the conduction bands moves to another k-point when squeezed. The squeezed side alone gives a dE/d ln V of −0.25 eV and the stretched side −3.73, and neither counts as a result.", "The least direct gap changes by −13 meV when squeezed and by +11 meV when stretched, so its dE/d ln V is 0.58 eV and its dE/dP is −14.7 meV per GPa.", "A slope of under 1 eV in the volume is within the method's error, so even its sign is unsure.", "The remaining notes are on the crystal's structure and ground state.", "The crystal lies 9 meV per atom above another structure of this formula, one built by analogy with a form of EuCl₂, in space group Pnma."]}, "run_times": {"this_property": ["r²SCAN+rVV10 relaxation in a fixed cell, 3 runs (3 atoms, 432 k-points, 1 step): 5 s each on 4 vCPUs (AMD EPYC), summing to 15 s.", "r²SCAN+rVV10 single point with band energies, 3 runs (3 atoms, 5×5×5 k-mesh, bands at 20 k-points): 5 to 7 s each on 4 vCPUs (AMD EPYC), summing to 17 s.", "Together these used 2.1 vCPU-minutes."]}}